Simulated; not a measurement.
{"formula": "LuVO4", "space_group": "I4_1/amd", "property": "point defect", "of": {"defect": "Si on V's site"}, "method": {"name": "HSE06 supercell at one k-point, with the atoms held where r²SCAN left them after a search in PBEsol, and corrected for its size", "program": "VASP 6.6.1, with our DFT code for the band gap and the permittivities, and pydefect 0.10.1 for the correction", "known_error": "Only two deep acceptors' levels were checked, which were 0.06 and 0.13 eV deeper than measured; it binds localised holes less deeply than our study in r²SCAN, by up to 2 eV in the widest gaps."}, "notes": ["Charges from +1 to −1 were calculated, in a supercell of 72 atoms whose images lie 9.9 Å apart. There, at one mean-value k-point, away from Γ, VASP relaxed eight defect structures with PBEsol, and then, with r²SCAN, the best at each charge that the defect held. A relaxation stops, often at its first step in the second functional, once it is predicted to gain under 4 meV more in the first or 8 meV in the second, and that gain is counted. One that runs out of steps may have up to 50 meV left. The size correction (after Kumagai and Oba) uses a static permittivity of 9.4 to 16.0 by axis.", "Only the nearest neighbours are listed, so longer bonds may be left out.", "In such a compound of V, HSE06's gap may be too wide as well as too narrow, and the levels' depths err with it.", "The remaining notes are on the crystal's structure and ground state.", "In our tests on thirteen oxides of pentavalent V, the gap in r²SCAN was from 13% narrower than the measured one to 30% wider, and more often wider."], "caution": "Some of these results are doubtful; see the notes after them.", "values": {"host_band_gap_eV": 4.48, "stable_charges": [0, -1], "further_charges_may_be_stable": true, "transition_levels": [{"charges": "0/-1", "above_valence_band_eV": 0.94, "below_conduction_band_eV": 3.54}]}, "structure": {"origin_choice": 2, "cell": {"a": 7.016, "c": 6.215}, "sites": [["Lu", "4a", 0, 0.75, 0.125], ["V", "4b", 0, 0.25, 0.375], ["O", "16h", 0, 0.0631, 0.1996]], "relaxed_in": "r²SCAN", "starting_structure": "a measured one from the Crystallography Open Database"}, "ground_state": {"method": "r²SCAN", "program": "our DFT code", "energy_above_hull_meV_per_atom": 0, "magnetic_order": "none"}, "notes_on_the_results": {"notes": ["VASP then ran HSE06 on three of the defect's structures and on the perfect cell, with the atoms held. Those are the states that were stable in r²SCAN or might become so, and the hybrid hasn't tested any other charge. The valence-band top is the perfect cell's highest level, moved by r²SCAN's step from its k-point to the true top, and the gap of 4.5 eV is HSE06's by our DFT code.", "As the Fermi level rises through the gap, the defect's charge goes from 0 to −1. (0/−1) lies 0.94 eV above the valence-band top and 3.54 eV below the conduction-band bottom. No positive state was found to be stable in the gap (but no starting structure put a second hole into the first one's distortion).", "Counting from the valence-band top, the study from r²SCAN's energies, in the same gap, has (0/−1) at 1.44 eV. That study's energy at a charge of 0 isn't plain r²SCAN's, whose self-interaction tends to spread a carrier. The trapped hole's energy is taken from its orbital, as calculated in the same structure without that carrier.", "At a charge of −1, it has 4 O at 1.65 Å, where V had 4 O at 1.71 Å. At a charge of 0, with one unpaired electron and 62% of the atoms' spin on one O, it has 4 O at 1.61 to 1.68 Å, where V had 4 O at 1.71 Å.", "At a charge of 0, HSE06 leaves a force of 0.8 eV/Å, net of any in the perfect cell, on an atom, so that state might gain up to some tenths of an eV by relaxing. With self-interaction taken out, the study in r²SCAN traps a hole 1.44 eV from the valence-band top, at a charge of 0. Methods can differ by half an eV or more on such a carrier, even on one structure."]}, "run_times": {"this_property": ["Our DFT code, r²SCAN single point (12 atoms, 4×4×4 k-mesh): 7 s on 4 vCPUs (AMD EPYC).", "Our DFT code, HSE06 single point (12 atoms, 32 k-points): 12 s on 16 vCPUs (AMD EPYC).", "Our DFT code, r²SCAN single point with band energies (12 atoms, 5×5×5 k-mesh, bands at 4 k-points): 6 s on 4 vCPUs (AMD EPYC).", "Our DFT code, r²SCAN DFPT Γ-point phonons, permittivity and Born charges with their ground state (12 atoms, 4×4×4 k-mesh, further k-points of its own for the field's response): 11 s on 16 vCPUs (AMD EPYC).", "pydefect, finite-size charge corrections, 15 runs: 2 to 3 s each on 4 vCPUs, summing to 33 s.", "Its runs, timed or not, include those on the perfect crystal, and the semilocal search for the defect's structures."]}}